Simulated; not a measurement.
{"material": "amorphous SiO₂/largely crystalline HfO₂ with an oxide layer of 75% Mo and 25% P", "family": "dipole layers between amorphous silica and largely crystalline hafnia", "design": {"dopant": "Mo", "codopant": "P", "share": 25}, "added_cations_1e14_per_cm2": {"Mo": 5.44, "P": 1.81}, "method": "Learned potentials made this structure. NEP89 quenched the two films, and PET-MAD relaxed them, and then, with every mass set to 25 u, melted the middle of the stack at 5000 K, held it at 3200 K for 4.5 ps, cooled it to 1400 K in 9 ps and then to 100 K, and relaxed it. r²SCAN at 500 eV (PAW, Γ point, dipole correction) then relaxed it for up to 12 steps, towards 0.12 eV/Å. Atoms tagged 0 stayed where the potentials put them, and those tagged 2 moved as one body. The undoped stacks' and crystalline oxides' values were calculated beforehand in the DFT code, with the same PAW files. A threshold shift is the vacuum step of a blank, which is the same stack with a layer of HfO₂, less this stack's. In trials with P alone, no chain of bonds joined the silica to the hafnia in 3 of 16 cells. The shift of such a cell is that of two separate faces with the oxide between them, and not of a bonded gate stack.", "check_against_measurements": "This method missed its check: for six elements, differences between mean shifts were 0.32 V off, where 0.25 was allowed and predicting no change gives 0.44. That supports a large change's direction, and not its size. The other quantities are unchecked. No measured shift was compared for Mo. No measured shift was compared for P.", "limits": "There is no silicon channel, gate metal or fixed charge, and the layer was put at the interface by hand. The potentials have no explicit long-range electrostatics. PET-MAD's energies favour large dipoles more than r²SCAN's do, so it probably exaggerates differences between layers. The slab's free faces can set its gap. The melt's height is fixed by an assumed volume for each oxide, which the added thickness mostly repeats.", "note": "This is one small glass. Its step scatters from glass to glass by 0.6 to 1.2 V, depending on the layer, so only the mean of many is a prediction. A state's shares are as the DFT code divides it among the atoms, and another division would give other shares.", "zero_of_the_shifts": "The blank only adds HfO₂ to HfO₂, which should shift nothing, yet its vacuum step lies 0.26 ± 0.05 V from that of the stack with no layer, for an unknown cause. So the zero of these shifts is unsure by about that much, and those from the blank were mostly more negative than the measured ones. This layer's mean shift is negative from the blank and positive from the stack with no layer, so the calculation doesn't show which way it moves a threshold.", "r2SCAN": {"vacuum_step_hafnia_less_silica_eV": 0.053, "slab_gap_eV": 0.335, "highest_filled_state_shares": {"Si": 0.0, "O": 0.93, "Hf": 0.07, "Mo": 0.0, "P": 0.0}, "lowest_empty_state_shares": {"Si": 0.03, "O": 0.39, "Hf": 0.0, "Mo": 0.58, "P": 0.0}, "threshold_shift_V": -1.533, "largest_force_left_eV_per_angstrom": 0.118, "dopants": {"Mo": {"effective_coordination_number": 4.0, "oxygen_bond_angstrom": 1.797, "share_of_its_oxygens_on_Si": 0.19, "share_of_its_oxygens_on_Hf": 0.41}, "P": {"effective_coordination_number": 3.84, "oxygen_bond_angstrom": 1.531, "share_of_its_oxygens_on_Si": 0.25, "share_of_its_oxygens_on_Hf": 0.38}}, "Si_O_Si_bridges": 43, "oxygens_on_one_Si": 10, "O_O_bonds": 0}, "structure_from_the_learned_potentials": {"cell_angstrom": [10.5, 10.5, 31.0], "elements": "Si O Si O O O O O O Si O O Si O O O Si O O O Si O O O Si O O O O O Si O Si Si Si Si Si Si O O O O O Si Si O O O Si O O Si O Si Si O O Si O Si O O O O Si O O O O O Si O O Hf O O O O O O O O Hf Hf O Hf O O Hf O O O O O O O O O Hf Hf Hf Hf Hf Hf Hf O Hf O O O O O Hf Hf Hf Hf O O O Hf O O O Hf O O O Hf O O O O O Hf Hf O O O O Hf O Hf O O O Mo O O O P O O O O O O O P O O O O Mo O O Mo O O O Mo O Mo O Mo O", "tags": "0010100110000100011111110000010100001110001101101101011001100100011011102112212211121121212121122212121112211112112122112222112222121221121212211111111111111111111111111111111", "positions_angstrom": [[4.132, 8.754, 6.058], [2.688, 8.373, 5.357], [0.387, 1.186, 13.747], [7.721, 10.191, 6.42], [10.038, 10.048, 11.145], [3.812, 10.216, 6.666], [1.936, 1.716, 6.177], [5.048, 0.667, 10.28], [3.25, 9.022, 12.457], [5.612, 3.394, 6.77], [0.353, 2.418, 8.267], [10.269, 0.332, 6.773], [8.254, 7.881, 8.594], [9.323, 2.967, 10.417], [8.756, 3.938, 8.029], [3.432, 5.638, 8.477], [9.342, 2.672, 8.86], [2.589, 0.753, 11.014], [2.014, 6.702, 12.213], [6.435, 2.695, 10.85], [3.331, 7.549, 11.824], [3.926, 2.999, 10.278], [8.547, 3.848, 12.713], [1.257, 6.184, 9.828], [0.407, 1.832, 6.728], [3.043, 1.366, 8.446], [9.001, 9.326, 8.577], [4.945, 4.82, 6.347], [0.233, 7.231, 5.678], [9.556, 0.142, 13.584], [9.237, 6.753, 6.117], [3.362, 7.732, 10.188], [8.638, 3.799, 6.402], [2.546, 6.866, 9.102], [3.883, 5.871, 6.922], [1.753, 7.31, 6.204], [0.802, 6.059, 11.369], [7.22, 3.626, 13.628], [4.508, 0.737, 12.789], [9.83, 2.774, 5.901], [2.514, 5.866, 6.026], [5.71, 3.415, 8.375], [3.352, 10.041, 19.542], [2.982, 0.101, 12.457], [7.04, 8.724, 6.201], [5.946, 4.521, 13.151], [1.822, 0.454, 13.515], [8.46, 1.379, 8.382], [5.386, 3.632, 9.94], [0.146, 2.185, 12.524], [4.424, 7.41, 6.947], [8.416, 7.325, 11.628], [5.634, 8.903, 5.396], [5.84, 5.718, 12.069], [9.86, 3.409, 11.874], [9.16, 6.843, 7.74], [8.917, 5.226, 5.689], [3.593, 1.429, 9.947], [7.931, 7.521, 10.106], [3.354, 1.25, 6.878], [6.888, 8.104, 7.722], [0.501, 4.535, 11.757], [7.098, 3.296, 6.105], [4.581, 2.198, 6.366], [8.854, 0.055, 7.532], [0.335, 1.922, 15.145], [7.601, 3.674, 15.153], [1.863, 7.658, 7.824], [7.279, 6.414, 12.258], [5.61, 5.099, 10.561], [0.462, 3.123, 16.276], [8.114, 7.74, 5.454], [9.087, 1.498, 25.589], [6.796, 8.538, 20.199], [5.179, 6.456, 16.889], [6.278, 1.495, 25.639], [9.088, 5.0, 25.587], [0.075, 8.419, 22.285], [1.348, 3.246, 23.828], [3.844, 8.496, 25.59], [7.917, 8.529, 21.963], [7.859, 6.742, 20.025], [6.725, 1.536, 20.196], [10.382, 10.244, 25.216], [10.27, 1.399, 21.634], [9.209, 3.154, 21.53], [3.838, 1.502, 25.585], [9.865, 6.65, 17.704], [7.716, 1.497, 24.116], [2.912, 2.56, 19.757], [3.88, 6.745, 23.63], [2.316, 6.835, 17.145], [9.094, 8.498, 25.59], [5.404, 5.028, 21.678], [5.156, 8.653, 21.346], [3.836, 5.0, 25.591], [6.277, 4.996, 25.64], [3.873, 3.253, 23.63], [3.759, 2.857, 17.81], [5.132, 6.746, 25.216], [9.568, 9.982, 21.49], [2.467, 4.998, 24.114], [4.031, 3.291, 21.441], [9.301, 6.895, 21.524], [6.748, 4.975, 20.198], [6.598, 3.247, 23.826], [10.385, 6.747, 25.212], [7.367, 1.513, 18.085], [5.096, 1.198, 21.335], [2.679, 1.615, 22.011], [1.329, 10.262, 20.872], [9.124, 3.245, 23.632], [7.509, 3.305, 17.073], [1.254, 8.094, 20.517], [7.715, 4.997, 24.116], [4.079, 6.701, 21.42], [9.127, 10.245, 23.632], [1.029, 4.997, 25.637], [0.685, 1.218, 18.792], [3.643, 10.246, 21.534], [1.028, 1.496, 25.643], [6.285, 8.498, 25.642], [6.602, 10.246, 23.824], [5.128, 3.247, 25.214], [8.206, 5.006, 21.89], [0.445, 3.358, 20.491], [6.603, 6.748, 23.829], [5.135, 10.245, 25.214], [1.352, 10.247, 23.828], [3.878, 10.243, 23.633], [7.962, 3.265, 19.95], [9.128, 6.748, 23.63], [9.862, 8.591, 19.982], [2.471, 8.498, 24.116], [2.464, 1.497, 24.117], [9.287, 10.239, 16.983], [0.478, 4.605, 15.529], [1.354, 6.748, 23.822], [2.915, 4.957, 21.89], [10.378, 3.245, 25.216], [1.971, 3.001, 16.919], [7.72, 8.497, 24.117], [1.035, 8.495, 25.639], [2.736, 8.361, 22.017], [4.041, 0.798, 17.543], [8.188, 6.735, 17.498], [2.893, 5.797, 14.637], [8.429, 8.655, 12.596], [5.428, 3.264, 19.819], [9.071, 10.023, 12.236], [0.471, 6.29, 20.815], [7.992, 6.772, 15.832], [9.912, 6.808, 11.652], [4.671, 6.795, 12.319], [3.65, 4.869, 18.376], [2.94, 7.154, 19.787], [4.226, 8.714, 17.642], [4.31, 10.035, 18.347], [9.58, 3.112, 17.109], [7.774, 1.694, 21.965], [5.48, 3.178, 16.956], [0.673, 7.383, 14.779], [6.076, 1.171, 11.836], [7.424, 8.41, 18.077], [5.384, 6.644, 19.627], [1.255, 1.712, 20.29], [5.762, 10.175, 18.976], [7.393, 5.086, 18.046], [6.817, 10.277, 15.953], [3.964, 6.582, 18.051], [7.661, 0.248, 11.76], [1.531, 6.155, 15.568], [6.64, 2.089, 13.316], [7.663, 10.259, 17.412], [7.901, 10.31, 20.12]]}, "structure_after_r2SCAN": {"cell_angstrom": [10.5, 10.5, 31.0], "elements": "Si O Si O O O O O O Si O O Si O O O Si O O O Si O O O Si O O O O O Si O Si Si Si Si Si Si O O O O O Si Si O O O Si O O Si O Si Si O O Si O Si O O O O Si O O O O O Si O O Hf O O O O O O O O Hf Hf O Hf O O Hf O O O O O O O O O Hf Hf Hf Hf Hf Hf Hf O Hf O O O O O Hf Hf Hf Hf O O O Hf O O O Hf O O O Hf O O O O O Hf Hf O O O O Hf O Hf O O O Mo O O O P O O O O O O O P O O O O Mo O O Mo O O O Mo O Mo O Mo O", "tags": "0010100110000100011111110000010100001110001101101101011001100100011011102112212211121121212121122212121112211112112122112222112222121221121212211111111111111111111111111111111", "positions_angstrom": [[4.132, 8.754, 6.058], [2.688, 8.373, 5.357], [0.318, 1.08, 13.754], [7.721, 10.191, 6.42], [9.933, 10.047, 11.088], [3.812, 10.216, 6.666], [1.936, 1.716, 6.177], [5.011, 0.636, 10.265], [3.258, 8.988, 12.429], [5.612, 3.394, 6.77], [0.353, 2.418, 8.267], [10.269, 0.332, 6.773], [8.254, 7.881, 8.594], [9.331, 2.948, 10.429], [8.756, 3.938, 8.029], [3.432, 5.638, 8.477], [9.342, 2.672, 8.86], [2.551, 0.721, 10.997], [2.05, 6.658, 12.197], [6.418, 2.628, 10.818], [3.358, 7.512, 11.81], [3.916, 2.969, 10.288], [8.519, 3.787, 12.758], [1.279, 6.149, 9.83], [0.407, 1.832, 6.728], [3.043, 1.366, 8.446], [9.001, 9.326, 8.577], [4.945, 4.82, 6.347], [0.233, 7.231, 5.678], [9.46, 0.09, 13.528], [9.237, 6.753, 6.117], [3.387, 7.716, 10.177], [8.638, 3.799, 6.402], [2.546, 6.866, 9.102], [3.883, 5.871, 6.922], [1.753, 7.31, 6.204], [0.816, 6.028, 11.373], [7.197, 3.566, 13.685], [4.458, 0.711, 12.765], [9.83, 2.774, 5.901], [2.514, 5.866, 6.026], [5.71, 3.415, 8.375], [3.015, 9.707, 19.574], [2.938, 0.054, 12.438], [7.04, 8.724, 6.201], [5.947, 4.485, 13.186], [1.749, 0.351, 13.472], [8.46, 1.379, 8.382], [5.381, 3.596, 9.944], [0.122, 2.168, 12.596], [4.424, 7.41, 6.947], [8.423, 7.264, 11.604], [5.634, 8.903, 5.396], [5.852, 5.668, 12.09], [9.841, 3.378, 11.912], [9.16, 6.843, 7.74], [8.917, 5.226, 5.689], [3.568, 1.406, 9.952], [7.915, 7.497, 10.093], [3.354, 1.25, 6.878], [6.888, 8.104, 7.722], [0.467, 4.519, 11.785], [7.098, 3.296, 6.105], [4.581, 2.198, 6.366], [8.854, 0.055, 7.532], [0.232, 1.624, 15.22], [7.498, 3.442, 15.209], [1.863, 7.658, 7.824], [7.316, 6.317, 12.224], [5.597, 5.053, 10.582], [0.274, 2.781, 16.404], [8.114, 7.74, 5.454], [8.753, 1.058, 25.595], [6.477, 8.099, 20.224], [5.025, 6.142, 17.02], [5.944, 1.056, 25.646], [8.754, 4.561, 25.593], [-0.252, 7.986, 22.295], [1.014, 2.807, 23.834], [3.509, 8.057, 25.596], [7.58, 8.088, 21.967], [7.548, 6.304, 20.018], [6.414, 1.097, 20.21], [10.048, 9.805, 25.222], [9.96, 0.987, 21.671], [8.885, 2.723, 21.54], [3.504, 1.063, 25.591], [9.571, 6.287, 17.757], [7.381, 1.058, 24.123], [2.586, 2.189, 19.797], [3.545, 6.306, 23.637], [2.146, 6.415, 16.977], [8.76, 8.059, 25.596], [5.065, 4.583, 21.648], [4.836, 8.256, 21.376], [3.501, 4.561, 25.597], [5.943, 4.556, 25.647], [3.539, 2.814, 23.637], [3.591, 2.534, 17.916], [4.798, 6.307, 25.222], [9.259, 9.566, 21.51], [2.133, 4.559, 24.121], [3.686, 2.864, 21.444], [8.985, 6.462, 21.534], [6.441, 4.56, 20.21], [6.264, 2.808, 23.833], [10.051, 6.308, 25.218], [7.119, 1.096, 18.109], [4.791, 0.8, 21.369], [2.341, 1.153, 22.002], [0.895, 9.834, 20.833], [8.79, 2.806, 23.639], [7.298, 2.902, 17.122], [0.907, 7.669, 20.516], [7.381, 4.558, 24.122], [3.731, 6.271, 21.43], [8.793, 9.806, 23.638], [0.694, 4.558, 25.644], [0.444, 0.843, 18.768], [3.389, 9.81, 21.563], [0.694, 1.056, 25.65], [5.95, 8.059, 25.648], [6.267, 9.807, 23.83], [4.793, 2.808, 25.22], [7.867, 4.573, 21.888], [0.09, 2.919, 20.482], [6.269, 6.309, 23.836], [4.801, 9.806, 25.221], [1.017, 9.808, 23.834], [3.544, 9.804, 23.639], [7.614, 2.835, 19.958], [8.794, 6.309, 23.636], [9.501, 8.119, 20.014], [2.136, 8.059, 24.122], [2.13, 1.058, 24.123], [9.067, 9.794, 17.071], [0.207, 4.244, 15.606], [1.02, 6.309, 23.828], [2.58, 4.539, 21.884], [10.044, 2.806, 25.222], [1.774, 2.725, 17.032], [7.386, 8.058, 24.124], [0.701, 8.056, 25.645], [2.405, 7.938, 22.008], [3.774, 0.466, 17.596], [7.899, 6.337, 17.539], [2.659, 5.154, 14.488], [8.401, 8.585, 12.575], [5.066, 2.82, 19.752], [8.986, 9.964, 12.192], [0.163, 5.855, 20.829], [7.736, 6.379, 15.865], [9.936, 6.814, 11.587], [4.701, 6.772, 12.318], [3.404, 4.548, 18.433], [2.639, 6.785, 19.751], [3.876, 8.377, 17.674], [3.989, 9.692, 18.389], [9.374, 2.701, 17.19], [7.46, 1.247, 21.962], [5.288, 2.814, 16.969], [0.548, 6.889, 14.57], [6.018, 1.123, 11.827], [7.12, 8.003, 18.114], [5.087, 6.289, 19.686], [0.932, 1.278, 20.31], [5.441, 9.779, 19.018], [7.145, 4.666, 18.079], [6.626, 9.862, 16.003], [3.696, 6.251, 18.064], [7.544, 0.13, 11.731], [1.364, 5.686, 15.444], [6.599, 2.049, 13.249], [7.439, 9.839, 17.485], [7.601, 9.884, 20.099]]}, "run_times": ["melt and quench of 2 cells with the learned potential PET-MAD, 64 runs (175 atoms): 2,249 to 5,786 s each on 4 vCPUs (AMD EPYC, Intel Xeon).", "r²SCAN relaxation, 127 runs (175 atoms): 171 to 1,363 s each on 16 vCPUs (AMD EPYC, Intel Xeon).", "HSE06 single point, 3 runs (175 atoms): 626 to 751 s each on 16 vCPUs (AMD EPYC).", "r²SCAN relaxation (175 atoms): 1,046 s on 16 vCPUs (Intel Xeon)."]}